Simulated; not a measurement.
{"formula": "CrMn2Ir5", "space_group": "Pbam", "property": "relaxed structure and formation energy", "method": {"name": "r²SCAN", "program": "dft", "known_error": "On magnetic metals in our tests, it missed measured formation enthalpies by 0.08 eV per atom and volumes by 2% on average. Its competing phases and elements may have used any of our builds. Put on one zero, their energies agreed within 0.13 meV per atom in nine of ten, but about one magnetic run in fifty ended in another state."}, "notes": ["A learned potential took the relaxation's first steps, and DFT finished it. No distortion of lower symmetry was looked for, except any that an order of spins or orbitals brings, so the crystal may be unstable against one.", "The values with spin–orbit coupling rest on a further run, with no atom moved and the spins started along c. All the others leave it out.", "The hull is built from a list of measured and predicted phases of these elements, in the same method. Most of those were relaxed by a learned potential and then loosely by DFT, which in a few left the potential's cell as it was.", "In our tests the cohesive energies of 22 transition metals missed by 0.4 eV per atom on average, and a compound carries its elements' errors in proportion.", "The states at the Fermi level are averaged over about 0.1 eV.", "A label such as Ir1 counts that element's sites, in the structure's order.", "The formation energy is relative to antiferromagnetic bcc Cr, antiferromagnetic δ-Mn (lower in r²SCAN than its usual form) and fcc Ir.", "Our list of phases has no other structure of this formula, so none was compared.", "r²SCAN puts the magnetic metals Cr, Fe and Co too low in energy beside many of their compounds, so one that has been made can seem unstable, most of all where that element is among its competing phases. In our tests, the formation energies of CoSb, Co₂P, Zr₂Co, HfCo₂, FeGe, FeSi and Cr₃Si lay about 0.1 to 0.2 eV per atom above measured ones, but those of Pt's alloys with Cr or Fe (CrPt₃, FePt, FePt₃ and Fe₃Pt) lay about as far below.", "r²SCAN can give a metal moments that are too large, or that the real one lacks, and can choose the wrong order."], "structure": {"cell": {"a": 5.357, "b": 10.706, "c": 3.829}, "sites": [["Cr", "2a", 0, 0, 0], ["Mn", "4h", 0.2424, 0.3735, 0.5], ["Ir", "2c", 0, 0.5, 0], ["Ir", "4g", 0.0084, 0.7529, 0], ["Ir", "4h", 0.2416, 0.1243, 0.5]], "relaxed_in": "r²SCAN", "before_relaxation": {"source": "a calculated one from the Alexandria database", "space_group": "Pbam", "cell": {"a": 5.363, "b": 10.708, "c": 3.822}, "sites": [["Cr", "2a", 0, 0, 0], ["Mn", "4h", 0.2458, 0.3751, 0.5], ["Ir", "2c", 0, 0.5, 0], ["Ir", "4g", 0.0098, 0.7541, 0], ["Ir", "4h", 0.2391, 0.1223, 0.5]]}}, "values": {"formation_energy_eV_per_atom": -0.282, "energy_above_hull_meV_per_atom": 78, "cohesive_energy_eV_per_atom": 5.98, "band_gap_eV": 0.0, "states_at_fermi_level_per_eV_per_atom": 0.8, "unenhanced_sommerfeld_coefficient_mJ_per_K2_per_mol_of_atoms": 1.88, "density_g_per_cm3": 16.98, "volume_Å3_per_atom": 13.72, "magnetic_order": "ferrimagnetic", "kind_of_order_is_decided_in_this_method": true, "net_moment_μB_per_formula_unit": 2.24, "formation_energy_with_spin_orbit_eV_per_atom": -0.29, "band_gap_with_spin_orbit_eV": 0.0, "states_at_fermi_level_with_spin_orbit_per_eV_per_atom": 0.78, "dimensions_of_bonding": 3, "is_polar": false, "nearest_neighbours_Å": {"Cr–Ir": 2.65, "Mn–Ir": 2.67}, "neighbours": {"Cr": "8 Ir (2 at 2.65, 4 at 2.67 and 2 at 2.68 Å) and 4 Mn at 2.72 Å [cuboctahedron]", "Mn": "10 Ir at 2.67 to 2.70 Å and 2 Cr at 2.72 Å [cuboctahedron]", "Ir1": "2 Cr at 2.68 Å, 4 Mn at 2.68 Å and 6 Ir at 2.71 Å [cuboctahedron]", "Ir2": "1 Cr at 2.65 Å, 4 Mn (2 at 2.67 and 2 at 2.70 Å) and 7 Ir (4 at 2.68 and 3 at 2.71 Å) [cuboctahedron]", "Ir3": "2 Cr at 2.67 Å, 4 Mn (2 at 2.67, 1 at 2.68 and 1 at 2.69 Å) and 6 Ir (2 at 2.68 and 4 at 2.71 Å) [cuboctahedron]"}, "shortest_distances_of_other_pairs_Å": {"Mn–Mn": 3.75, "Cr–Cr": 3.83}, "lowest_mixture_of_other_formulas": [{"formula": "CrIr3", "space_group": "Pm-3m", "share_of_atoms": 0.5, "formation_energy_eV_per_atom": -0.249, "structure_is_from": "the Materials Project"}, {"formula": "MnIr", "space_group": "P4/mmm", "share_of_atoms": 0.5, "formation_energy_eV_per_atom": -0.471, "structure_is_by_analogy": true}], "energy_above_that_mixture_meV_per_atom": 78}, "run_times": {"relaxation_and_ground_state": ["The learned potential PET-OMat, first guess at the structure, which DFT may not use (16 atoms): 11 s on 4 vCPUs (Intel Xeon).", "r²SCAN single point (16 atoms, 48 k-points, spin-polarised): 34 s on 4 vCPUs (Intel Xeon).", "r²SCAN single point, 39 runs (spin-polarised): from 7 s (16 atoms, 216 k-points, light settings) to 1.9 min (32 atoms, 108 k-points, light settings) on 16 vCPUs, summing to 24 min.", "r²SCAN relaxation, 4 runs (16 atoms, spin-polarised): from 18 s (180 k-points, 7 steps) to 54 s (180 k-points, 6 steps) on 16 vCPUs, summing to 2.8 min.", "r²SCAN single point with band energies (16 atoms, 420 k-points, bands at 202 k-points, spin-polarised): 29 s on 16 vCPUs (AMD EPYC).", "r²SCAN single point with density of states (16 atoms, 108 k-points, 864-point k-mesh for the density of states, spin-polarised): 49 s on 16 vCPUs (Intel Xeon).", "r²SCAN+SOC single point with density of states (16 atoms, 108 k-points, 864-point k-mesh for the density of states): 2.5 min on 16 vCPUs (Intel Xeon).", "Together these used 8.3 vCPU-hours."]}}